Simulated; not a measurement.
{"formula": "C11H15N5O3S", "space_group": "P2_1", "property": "orbital make-up of the electronic states", "method": {"name": "r²SCAN+rVV10, with Löwdin's projections of the states", "program": "our DFT code", "known_error": "In our tests on 61 crystals, our DFT code and VASP agreed within 0.05 eV on a centre and 1 point on a share nine times in ten, but another choice of orbitals often changes a share by 10 to 60% of itself, and typically moves a centre by 0.1 eV, or by 0.3 for an early metal's d and 0.7 for a metal's p."}, "notes": ["Our DFT code projects the states on free atoms' orbitals, made orthogonal by Löwdin's method, and our own script averages over energy, so counts and shares are approximate.", "A shell's centre is the mean energy of the middle 80% of its filled states, over all its element's atoms, and its marks are the means around their 10% and 90% points. Its count includes its share of the bonds, so a formally empty shell has one too.", "Energies are from the valence-band top, and states are counted down to −12 eV. A shell may have gaps between its marks, so its centre is a mean and needn't be a level. Weight in a distant band can pull a mark far out, and the centre too.", "The shares of the highest filled and the lowest empty state are means over any states that are degenerate with them. Those within 0.3 eV can differ, since a flatter band nearby can outweigh that state.", "The rest of the states lies in shells that aren't named, such as most elements' outer s, or in no orbital, as between the atoms.", "The remaining notes are on the crystal's structure and ground state.", "In a crystal of molecules, the gap in r²SCAN+rVV10 was typically 35 to 45% narrower than by G₀W₀ in our tests."], "caution": "Some of these results are doubtful; see the notes after them.", "structure": {"cell": {"a": 9.346, "b": 6.422, "c": 10.345, "beta": 98.33}, "sites": [["C", "2a", 0.0162, 0, 0.1193], ["C", "2a", 0.0356, 0.4268, 0.2944], ["C", "2a", 0.0574, 0.5887, 0.7711], ["C", "2a", 0.0938, 0.8196, 0.7851], ["C", "2a", 0.1012, 0.2632, 0.3942], ["C", "2a", 0.3591, 0.2391, 0.5085], ["C", "2a", 0.383, 0.7421, 0.4415], ["C", "2a", 0.3674, 0.7284, 0.0432], ["C", "2a", 0.466, 0.2419, 0.7149], ["C", "2a", 0.4597, 0.234, 0.3248], ["C", "2a", 0.4932, 0.2339, 0.4621], ["H", "2a", 0.001, 0.5645, 0.3432], ["H", "2a", 0.0629, 0.8477, 0.151], ["H", "2a", 0.0668, 0.4695, 0.9643], ["H", "2a", 0.0835, 0.2987, 0.4939], ["H", "2a", 0.1151, 0.4739, 0.2327], ["H", "2a", 0.11, 0.8709, 0.8869], ["H", "2a", 0.1549, 0.4975, 0.7638], ["H", "2a", 0.1978, 0.1612, 0.1482], ["H", "2a", 0.1713, 0.8029, 0.4001], ["H", "2a", 0.2399, 1.0012, 0.719], ["H", "2a", 0.2331, 0.7706, 0.5653], ["H", "2a", 0.3087, 0.8662, 0.067], ["H", "2a", 0.3172, 0.5874, 0.0741], ["H", "2a", 0.3706, 0.7236, 0.9384], ["H", "2a", 0.4682, 0.7293, 0.7478], ["O", "2a", 0.0323, 0.0703, 0.3554], ["O", "2a", 0.1203, 0.1318, 0.0754], ["O", "2a", 0.2229, 0.8524, 0.7287], ["N", "2a", 0.2566, 0.2456, 0.401], ["N", "2a", 0.2483, 0.7476, 0.4705], ["N", "2a", 0.3186, 0.2407, 0.2891], ["N", "2a", 0.3392, 0.2388, 0.6343], ["N", "2a", 0.4004, 0.746, 0.3152], ["S", "2a", 0.4468, 0.2411, 0.881]], "relaxed_in": "r²SCAN+rVV10", "starting_structure": "a measured one from the Crystallography Open Database"}, "values": {"filled_shells": {"C 2p": {"electrons_per_atom": 2.6, "centre_eV": -5.65, "lower_mark_eV": -9.5, "upper_mark_eV": -2.1}, "H 1s": {"electrons_per_atom": 0.6, "centre_eV": -5.97, "lower_mark_eV": -10.1, "upper_mark_eV": -2.5}, "O 2p": {"electrons_per_atom": 4.6, "centre_eV": -4.11, "lower_mark_eV": -8.7, "upper_mark_eV": -1.1}, "N 2p": {"electrons_per_atom": 3.5, "centre_eV": -4.57, "lower_mark_eV": -9.8, "upper_mark_eV": -0.8}, "S 3p": {"electrons_per_atom": 3.8, "centre_eV": -2.58, "lower_mark_eV": -6.0, "upper_mark_eV": -0.1}}, "shares_within_0.3_eV_of_the_valence_band_top_percent": {"N 2p": 40, "S 3p": 35, "C 2p": 19, "H 1s": 3, "O 2p": 2, "the rest": 1}, "shares_within_0.3_eV_of_the_conduction_band_bottom_percent": {"C 2p": 52, "N 2p": 36, "S 3p": 4, "H 1s": 1, "O 2p": 1, "the rest": 6}, "shares_of_the_highest_filled_state_percent": {"S 3p": 37, "N 2p": 35, "C 2p": 25, "H 1s": 1, "O 2p": 1, "the rest": 1}, "shares_of_the_lowest_empty_state_percent": {"C 2p": 55, "N 2p": 32, "S 3p": 3, "H 1s": 2, "the rest": 7}}, "ground_state": {"method": "r²SCAN+rVV10", "program": "our DFT code", "energy_above_hull_meV_per_atom": 221, "magnetic_order": "none"}, "notes_on_the_results": {"notes": ["What a shell has below the lowest energy that is counted, as in the 2s bands of N, O and F, is left out, so its count can be short. That limit may run through a band here, so the marks and centres of H 1s may depend on it.", "The remaining notes are on the crystal's structure and ground state.", "Its volume ends 7% smaller than in the measured structure from which it began. The calculation leaves out thermal and zero-point expansion."]}, "run_times": {"this_property": ["Our DFT code, r²SCAN+rVV10 single point with density of states (70 atoms, 36 k-points, 324-point k-mesh for the density of states): 5.4 min on 16 vCPUs (Intel Xeon)."]}}